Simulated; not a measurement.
{"series": "A free film of rock salt (Fm-3m) ZnO with (110) faces, at its crystal's own lattice, bare", "what_changes": "the thickness", "about": "These values are gathered from the members' own records, and the series may have further members that aren't given here. A pair of members is compared in the methods that have both. The methods disagree on it if two put it in opposite orders, each by more than any stated margin, and it's otherwise too close to tell if one is within that margin. Signs are counted likewise. A percentage is null where the mean size is within the margin. Agreement between methods doesn't show that they're right.", "quantities": [{"quantity": "the mean surface energy of its two faces, in J/m²", "methods_and_checks": ["Single points, in VASP unless another code is named, on r²SCAN+rVV10 structures that the learned potential PET-MAD searched, at 0 K with static nuclei. One-shot HSE06 is HSE06's energy and levels on r²SCAN+rVV10's orbitals, without self-consistency. r²SCAN+rVV10's bare surface energies, as means over Wulff shapes, against 17 measured on oxides, nearly all by calorimetry on powders: 28% off on average (our mark is 25%), and 7 are too large in size; the changes between them are 79% off (mark 50%), and 37 of 49 go the right way. This missed our marks. The measurements disagree too: monoclinic ZrO2 has 3.45 J/m² by its heat of solution (Radha et al., 2009), and 1.93 by that of adsorbing water (Drazin and Castro, 2015). r²SCAN+rVV10's shifts of the outer atoms, against 18 from diffraction on TiO2, Al2O3, MgO and ZnO: 64% off on average (our mark is 40%), and 12 are too large in size; 16 of 18 have the right sign. This missed our marks. A search with twice the effort, from another seed, found a lower form, by over 0.02 J/m², in 0 of 40 bare films that keep their phase. The largest gain was 0.00 J/m², or 0% of their mean surface energy. The records give the forms so found, but a film with no such start may have missed as much."], "members": [{"member": "3 layers", "note": "A film that we count as having left this phase is 0.08 J/m² lower in r²SCAN+rVV10. The gap of the film is only 0.08 eV in r²SCAN+rVV10, so electrons may have moved between its faces or into empty states. Its k-mesh is then too coarse, so its energies and the vacuum's step are unsure, and no band edge is given.", "r²SCAN+rVV10": 2.177, "r²SCAN": 1.943, "PBEsol": 1.78, "LDA": 2.022}, {"member": "5 layers", "note": "The gap of the film is only 0.06 eV in r²SCAN+rVV10, so electrons may have moved between its faces or into empty states. Its k-mesh is then too coarse, so its energies and the vacuum's step are unsure, and no band edge is given.", "r²SCAN+rVV10": 2.053, "r²SCAN": 1.8, "PBEsol": 1.652, "LDA": 1.879, "one-shot HSE06": 1.682, "HSE06": 1.66}, {"member": "7 layers", "note": "A film that we count as having left this phase is 0.03 J/m² lower in r²SCAN+rVV10.", "r²SCAN+rVV10": 2.028, "r²SCAN": 1.77, "PBEsol": 1.62, "LDA": 1.842, "one-shot HSE06": 1.645, "HSE06": 1.628}, {"member": "9 layers", "r²SCAN+rVV10": 2.022, "r²SCAN": 1.761, "PBEsol": 1.612, "LDA": 1.835, "one-shot HSE06": 1.636, "HSE06": 1.619}, {"member": "10 layers", "r²SCAN+rVV10": 2.019, "r²SCAN": 1.758, "PBEsol": 1.609, "LDA": 1.827, "one-shot HSE06": 1.634}, {"member": "12 layers", "r²SCAN+rVV10": 2.019, "r²SCAN": 1.757, "PBEsol": 1.608, "LDA": 1.83, "one-shot HSE06": 1.632}, {"member": "16 layers", "r²SCAN+rVV10": 2.018, "r²SCAN": 1.756, "PBEsol": 1.606, "LDA": 1.825, "one-shot HSE06": 1.631}], "agreement": {"margin": 0.02, "all methods": {"on_each_member's_sign": {"agree": 7, "disagree": 0}, "on_each_pair's_order": {"agree": 11, "disagree": 0, "too_close_to_tell": 10}}, "r²SCAN against r²SCAN+rVV10": {"on_each_member's_sign": {"agree": 7, "disagree": 0}, "on_each_pair's_order": {"agree": 11, "disagree": 0, "too_close_to_tell": 10}, "mean_difference": -0.256, "mean_absolute_difference_as_percent_of_the_mean_size": 12.5, "mean_absolute_difference_in_changes_between_members_as_percent_of_their_mean_size": 19.0}, "PBEsol against r²SCAN+rVV10": {"on_each_member's_sign": {"agree": 7, "disagree": 0}, "on_each_pair's_order": {"agree": 11, "disagree": 0, "too_close_to_tell": 10}, "mean_difference": -0.407, "mean_absolute_difference_as_percent_of_the_mean_size": 19.9, "mean_absolute_difference_in_changes_between_members_as_percent_of_their_mean_size": 12.1}, "LDA against r²SCAN+rVV10": {"on_each_member's_sign": {"agree": 7, "disagree": 0}, "on_each_pair's_order": {"agree": 11, "disagree": 0, "too_close_to_tell": 10}, "mean_difference": -0.182, "mean_absolute_difference_as_percent_of_the_mean_size": 8.9, "mean_absolute_difference_in_changes_between_members_as_percent_of_their_mean_size": 27.6}, "one-shot HSE06 against r²SCAN+rVV10": {"on_each_member's_sign": {"agree": 6, "disagree": 0}, "on_each_pair's_order": {"agree": 5, "disagree": 0, "too_close_to_tell": 10}, "mean_difference": -0.383, "mean_absolute_difference_as_percent_of_the_mean_size": 18.9, "mean_absolute_difference_in_changes_between_members_as_percent_of_their_mean_size": null}, "HSE06 against r²SCAN+rVV10": {"on_each_member's_sign": {"agree": 3, "disagree": 0}, "on_each_pair's_order": {"agree": 2, "disagree": 0, "too_close_to_tell": 1}, "mean_difference": -0.399, "mean_absolute_difference_as_percent_of_the_mean_size": 19.6, "mean_absolute_difference_in_changes_between_members_as_percent_of_their_mean_size": 32.3}}}, {"quantity": "the film's energy over the compound's usual crystal, in meV per cation", "methods_and_checks": ["Single points, in VASP unless another code is named, on r²SCAN+rVV10 structures that the learned potential PET-MAD searched, at 0 K with static nuclei. One-shot HSE06 is HSE06's energy and levels on r²SCAN+rVV10's orbitals, without self-consistency. r²SCAN+rVV10's bare surface energies, as means over Wulff shapes, against 17 measured on oxides, nearly all by calorimetry on powders: 28% off on average (our mark is 25%), and 7 are too large in size; the changes between them are 79% off (mark 50%), and 37 of 49 go the right way. This missed our marks. The measurements disagree too: monoclinic ZrO2 has 3.45 J/m² by its heat of solution (Radha et al., 2009), and 1.93 by that of adsorbing water (Drazin and Castro, 2015). r²SCAN+rVV10's shifts of the outer atoms, against 18 from diffraction on TiO2, Al2O3, MgO and ZnO: 64% off on average (our mark is 40%), and 12 are too large in size; 16 of 18 have the right sign. This missed our marks. A search with twice the effort, from another seed, found a lower form, by over 0.02 J/m², in 0 of 40 bare films that keep their phase. The largest gain was 0.00 J/m², or 0% of their mean surface energy. The records give the forms so found, but a film with no such start may have missed as much."], "members": [{"member": "3 layers", "note": "A film that we count as having left this phase is 0.08 J/m² lower in r²SCAN+rVV10. The gap of the film is only 0.08 eV in r²SCAN+rVV10, so electrons may have moved between its faces or into empty states. Its k-mesh is then too coarse, so its energies and the vacuum's step are unsure, and no band edge is given.", "r²SCAN+rVV10": 1310.1, "r²SCAN": 1240.3, "PBEsol": 1176.7, "LDA": 1295.9}, {"member": "5 layers", "note": "The gap of the film is only 0.06 eV in r²SCAN+rVV10, so electrons may have moved between its faces or into empty states. Its k-mesh is then too coarse, so its energies and the vacuum's step are unsure, and no band edge is given.", "r²SCAN+rVV10": 805.5, "r²SCAN": 780.0, "PBEsol": 755.6, "LDA": 818.4, "one-shot HSE06": 795.4, "HSE06": 797.2}, {"member": "7 layers", "note": "A film that we count as having left this phase is 0.03 J/m² lower in r²SCAN+rVV10.", "r²SCAN+rVV10": 611.9, "r²SCAN": 608.2, "PBEsol": 597.1, "LDA": 638.0, "one-shot HSE06": 632.9, "HSE06": 637.8}, {"member": "9 layers", "r²SCAN+rVV10": 507.8, "r²SCAN": 516.7, "PBEsol": 513.2, "LDA": 543.2, "one-shot HSE06": 547.8, "HSE06": 553.6}, {"member": "10 layers", "r²SCAN+rVV10": 471.3, "r²SCAN": 484.9, "PBEsol": 484.1, "LDA": 509.3, "one-shot HSE06": 518.3}, {"member": "12 layers", "r²SCAN+rVV10": 417.4, "r²SCAN": 437.7, "PBEsol": 441.0, "LDA": 460.9, "one-shot HSE06": 474.4}, {"member": "16 layers", "r²SCAN+rVV10": 349.9, "r²SCAN": 379.1, "PBEsol": 387.2, "LDA": 399.3, "one-shot HSE06": 419.9}], "agreement": {"margin": 3.0, "all methods": {"on_each_member's_sign": {"agree": 7, "disagree": 0}, "on_each_pair's_order": {"agree": 21, "disagree": 0}}, "r²SCAN against r²SCAN+rVV10": {"on_each_member's_sign": {"agree": 7, "disagree": 0}, "on_each_pair's_order": {"agree": 21, "disagree": 0}, "mean_difference": -3.86, "mean_absolute_difference_as_percent_of_the_mean_size": 3.8, "mean_absolute_difference_in_changes_between_members_as_percent_of_their_mean_size": 10.7}, "PBEsol against r²SCAN+rVV10": {"on_each_member's_sign": {"agree": 7, "disagree": 0}, "on_each_pair's_order": {"agree": 21, "disagree": 0}, "mean_difference": -17.0, "mean_absolute_difference_as_percent_of_the_mean_size": 6.2, "mean_absolute_difference_in_changes_between_members_as_percent_of_their_mean_size": 18.1}, "LDA against r²SCAN+rVV10": {"on_each_member's_sign": {"agree": 7, "disagree": 0}, "on_each_pair's_order": {"agree": 21, "disagree": 0}, "mean_difference": 27.3, "mean_absolute_difference_as_percent_of_the_mean_size": 4.9, "mean_absolute_difference_in_changes_between_members_as_percent_of_their_mean_size": 6.9}, "one-shot HSE06 against r²SCAN+rVV10": {"on_each_member's_sign": {"agree": 6, "disagree": 0}, "on_each_pair's_order": {"agree": 15, "disagree": 0}, "mean_difference": 37.5, "mean_absolute_difference_as_percent_of_the_mean_size": 7.7, "mean_absolute_difference_in_changes_between_members_as_percent_of_their_mean_size": 17.8}, "HSE06 against r²SCAN+rVV10": {"on_each_member's_sign": {"agree": 3, "disagree": 0}, "on_each_pair's_order": {"agree": 3, "disagree": 0}, "mean_difference": 21.1, "mean_absolute_difference_as_percent_of_the_mean_size": 4.2, "mean_absolute_difference_in_changes_between_members_as_percent_of_their_mean_size": 18.2}}}, {"quantity": "the film's gap, in eV", "methods_and_checks": ["Single points, in VASP unless another code is named, on r²SCAN+rVV10 structures that the learned potential PET-MAD searched, at 0 K with static nuclei. One-shot HSE06 is HSE06's energy and levels on r²SCAN+rVV10's orbitals, without self-consistency. The crystals' ionisation energies in HSE06, one-shot or self-consistent, against 9 from photoemission on oxides and GaN: 7% off on average (our mark is 10%), and 3 are too large in size; the changes between them are 71% off (mark 50%), and 24 of 27 go the right way. This missed our marks. A search with twice the effort, from another seed, found a lower form, by over 0.02 J/m², in 0 of 40 bare films that keep their phase. The largest gain was 0.00 J/m², or 0% of their mean surface energy. The records give the forms so found, but a film with no such start may have missed as much. One-shot gaps are wider than self-consistent ones by 10% in TiO2, 32% in CeO2, and within 5% of them in our other compounds that had both."], "members": [{"member": "3 layers", "note": "A film that we count as having left this phase is 0.08 J/m² lower in r²SCAN+rVV10. The gap of the film is only 0.08 eV in r²SCAN+rVV10, so electrons may have moved between its faces or into empty states. Its k-mesh is then too coarse, so its energies and the vacuum's step are unsure, and no band edge is given."}, {"member": "5 layers", "note": "The gap of the film is only 0.06 eV in r²SCAN+rVV10, so electrons may have moved between its faces or into empty states. Its k-mesh is then too coarse, so its energies and the vacuum's step are unsure, and no band edge is given."}, {"member": "7 layers", "note": "A film that we count as having left this phase is 0.03 J/m² lower in r²SCAN+rVV10.", "r²SCAN+rVV10": 0.34, "one-shot HSE06": 1.59, "HSE06": 1.47}, {"member": "9 layers", "r²SCAN+rVV10": 0.49, "one-shot HSE06": 1.73, "HSE06": 1.61}, {"member": "10 layers", "r²SCAN+rVV10": 0.57, "one-shot HSE06": 1.81}, {"member": "12 layers", "r²SCAN+rVV10": 0.6, "one-shot HSE06": 1.84}, {"member": "16 layers", "r²SCAN+rVV10": 0.64, "one-shot HSE06": 1.87}], "agreement": {"margin": 0.05, "all methods": {"on_each_member's_sign": {"agree": 5, "disagree": 0}, "on_each_pair's_order": {"agree": 8, "disagree": 0, "too_close_to_tell": 2}}, "one-shot HSE06 against r²SCAN+rVV10": {"on_each_member's_sign": {"agree": 5, "disagree": 0}, "on_each_pair's_order": {"agree": 8, "disagree": 0, "too_close_to_tell": 2}, "mean_difference": 1.24, "mean_absolute_difference_as_percent_of_the_mean_size": 234.8, "mean_absolute_difference_in_changes_between_members_as_percent_of_their_mean_size": 5.6}, "HSE06 against r²SCAN+rVV10": {"on_each_member's_sign": {"agree": 2, "disagree": 0}, "on_each_pair's_order": {"agree": 1, "disagree": 0}, "mean_difference": 1.12, "mean_absolute_difference_as_percent_of_the_mean_size": 271.1, "mean_absolute_difference_in_changes_between_members_as_percent_of_their_mean_size": 6.7}}}, {"quantity": "the crystal's ionisation energy through the film's faces, as their mean, in eV", "methods_and_checks": ["Single points, in VASP unless another code is named, on r²SCAN+rVV10 structures that the learned potential PET-MAD searched, at 0 K with static nuclei. One-shot HSE06 is HSE06's energy and levels on r²SCAN+rVV10's orbitals, without self-consistency. The crystals' ionisation energies in HSE06, one-shot or self-consistent, against 9 from photoemission on oxides and GaN: 7% off on average (our mark is 10%), and 3 are too large in size; the changes between them are 71% off (mark 50%), and 24 of 27 go the right way. This missed our marks. A search with twice the effort, from another seed, found a lower form, by over 0.02 J/m², in 0 of 40 bare films that keep their phase. The largest gain was 0.00 J/m², or 0% of their mean surface energy. The records give the forms so found, but a film with no such start may have missed as much. One-shot gaps are wider than self-consistent ones by 10% in TiO2, 32% in CeO2, and within 5% of them in our other compounds that had both."], "members": [{"member": "3 layers", "note": "A film that we count as having left this phase is 0.08 J/m² lower in r²SCAN+rVV10. The gap of the film is only 0.08 eV in r²SCAN+rVV10, so electrons may have moved between its faces or into empty states. Its k-mesh is then too coarse, so its energies and the vacuum's step are unsure, and no band edge is given."}, {"member": "5 layers", "note": "The gap of the film is only 0.06 eV in r²SCAN+rVV10, so electrons may have moved between its faces or into empty states. Its k-mesh is then too coarse, so its energies and the vacuum's step are unsure, and no band edge is given."}, {"member": "7 layers", "note": "A film that we count as having left this phase is 0.03 J/m² lower in r²SCAN+rVV10.", "r²SCAN+rVV10": 5.72, "one-shot HSE06": 6.73, "HSE06": 6.28}, {"member": "9 layers", "r²SCAN+rVV10": 5.59, "one-shot HSE06": 6.6, "HSE06": 6.14}, {"member": "10 layers", "r²SCAN+rVV10": 5.61, "one-shot HSE06": 6.62}, {"member": "12 layers", "r²SCAN+rVV10": 5.66, "one-shot HSE06": 6.67}, {"member": "16 layers", "r²SCAN+rVV10": 5.63, "one-shot HSE06": 6.65}], "agreement": {"margin": 0.05, "all methods": {"on_each_member's_sign": {"agree": 5, "disagree": 0}, "on_each_pair's_order": {"agree": 5, "disagree": 0, "too_close_to_tell": 5}}, "one-shot HSE06 against r²SCAN+rVV10": {"on_each_member's_sign": {"agree": 5, "disagree": 0}, "on_each_pair's_order": {"agree": 5, "disagree": 0, "too_close_to_tell": 5}, "mean_difference": 1.01, "mean_absolute_difference_as_percent_of_the_mean_size": 17.9, "mean_absolute_difference_in_changes_between_members_as_percent_of_their_mean_size": 6.5}, "HSE06 against r²SCAN+rVV10": {"on_each_member's_sign": {"agree": 2, "disagree": 0}, "on_each_pair's_order": {"agree": 1, "disagree": 0}, "mean_difference": 0.555, "mean_absolute_difference_as_percent_of_the_mean_size": 9.8, "mean_absolute_difference_in_changes_between_members_as_percent_of_their_mean_size": 7.7}}}, {"quantity": "the mean surface stress, in N/m", "methods_and_checks": ["Single points, in VASP unless another code is named, on r²SCAN+rVV10 structures that the learned potential PET-MAD searched, at 0 K with static nuclei. One-shot HSE06 is HSE06's energy and levels on r²SCAN+rVV10's orbitals, without self-consistency. It hasn't been checked against measurements. A search with twice the effort, from another seed, found a lower form, by over 0.02 J/m², in 0 of 40 bare films that keep their phase. The largest gain was 0.00 J/m², or 0% of their mean surface energy. The records give the forms so found, but a film with no such start may have missed as much."], "members": [{"member": "3 layers", "note": "A film that we count as having left this phase is 0.08 J/m² lower in r²SCAN+rVV10. The gap of the film is only 0.08 eV in r²SCAN+rVV10, so electrons may have moved between its faces or into empty states. Its k-mesh is then too coarse, so its energies and the vacuum's step are unsure, and no band edge is given.", "r²SCAN+rVV10": 3.29}, {"member": "5 layers", "note": "The gap of the film is only 0.06 eV in r²SCAN+rVV10, so electrons may have moved between its faces or into empty states. Its k-mesh is then too coarse, so its energies and the vacuum's step are unsure, and no band edge is given.", "r²SCAN+rVV10": 2.54}, {"member": "7 layers", "note": "A film that we count as having left this phase is 0.03 J/m² lower in r²SCAN+rVV10.", "r²SCAN+rVV10": 2.28}, {"member": "9 layers", "r²SCAN+rVV10": 2.27}, {"member": "10 layers", "r²SCAN+rVV10": 2.17}, {"member": "12 layers", "r²SCAN+rVV10": 2.23}, {"member": "16 layers", "r²SCAN+rVV10": 2.08}]}]}